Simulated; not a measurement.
{"formula": "Na7Co2O6", "space_group": "C2/c", "property": "relaxed structure and ground state", "method": {"name": "vdW-DF3-opt2", "program": "VASP 6.6.1", "in_general": "The crystal is relaxed with density functional theory in VASP, a plane-wave PAW code, using vdW-DF3-opt2, a nonlocal van der Waals functional, with spin. DFT starts from a learned potential's guess (PET-MAD or PET-OMat) where that lies near the starting structure, and from the starting structure too where the guess goes far. A few collinear magnetic orders are tried wherever a moment survives, and the relaxation keeps the starting symmetry unless such an order lowers it. All this is at 0 K, for perfectly ordered crystals, without zero-point energy, spin–orbit coupling or a Hubbard U. VASP gives the energies, forces and stresses, and our own optimiser moves the atoms and the cell, with the stress corrected for the finite cutoff.", "caveats": ["This functional's exchange is a GGA's, which makes a magnetic insulator's gap far too narrow, or closes it. In our test rev-vdW-DF2 gave NiCl₂ 1.0 eV, where HSE06 gave 4.2.", "The ground state's runs didn't search the filling of the open d or f shell, so a state of lower energy, perhaps with a gap, may have been missed."]}, "notes": ["This functional's exchange is a GGA's, which makes a magnetic insulator's gap far too narrow, or closes it. In our test rev-vdW-DF2 gave NiCl₂ 1.0 eV, where HSE06 gave 4.2."], "values": {"volume_Å3_per_atom": 14.13, "density_g_per_cm3": 2.94, "formation_energy_eV_per_atom": -1.374, "band_gap_eV": 0.0, "magnetic_order": "antiferromagnetic", "net_spin_moment_μB_per_formula_unit": 0.0, "largest_atomic_spin_moment_μB": 2.34}, "structure": {"cell": {"a": 14.673, "b": 5.709, "c": 10.498, "beta": 105.47}, "sites": [["Na", "4e", 0, 0.0753, 0.25], ["Na", "8f", 0.0591, 0.361, 0.6484], ["Na", "8f", 0.1681, 0.4087, 0.4054], ["Na", "8f", 0.2253, 0.0356, 0.8076], ["Co", "8f", 0.1252, 0.1135, 0.0384], ["O", "8f", 0.0953, 0.2297, 0.8744], ["O", "8f", 0.1206, 0.2713, 0.1882], ["O", "8f", 0.1758, 0.1752, 0.5847]], "relaxed_in": "vdW-DF3-opt2", "starting_structure": "a measured one from the Crystallography Open Database", "before_relaxation": {"space_group": "C2/c", "cell": {"a": 14.603, "b": 5.813, "c": 10.586, "beta": 104.97}, "sites": [["Na", "4e", 0, 0.0718, 0.25], ["Na", "8f", 0.0603, 0.3633, 0.6507], ["Na", "8f", 0.167, 0.4054, 0.4053], ["Na", "8f", 0.2239, 0.0334, 0.806], ["Co", "8f", 0.1238, 0.1159, 0.039], ["O", "8f", 0.0958, 0.2322, 0.8764], ["O", "8f", 0.1205, 0.2742, 0.1872], ["O", "8f", 0.1733, 0.1696, 0.5803]]}}, "measured": ["Measured at an unlisted temperature: a = 14.603 Å, b = 5.813 Å, c = 10.586 Å and β = 104.97° (Sofin et al., Solid State Sciences 6, 1163, 2004; COD 1534980). The relaxed volume is 2.4% smaller. In the measured cell, the relaxed fractional coordinates put every atom within 0.07 Å of its measured place."], "notes_on_the_results": {"notes": ["Relaxed Na₇Co₂O₆: space group C2/c, 30 atoms in the primitive cell, 14.13 Å³ per atom, 2.94 g/cm³", "Neighbours: Na1 has 4 O (2 at 2.33 and 2 at 2.39 Å) [NaO₄, with angles of 87, 97, 123 and 125°]. Na2 and Na3 have 4 O at 2.26 to 2.41 Å [NaO₄, with angles of 87 to 130°]. Na4 has 5 O at 2.39 to 2.60 Å [distorted NaO₅ square pyramid]. Co has 3 O (1 at 1.79, 1 at 1.82 and 1 at 1.83 Å) [CoO₃ trigonal plane]. O1, O2 and O3 have 1 Co at 1.79 to 1.83 Å and 5 Na at 2.26 to 2.60 Å. The shortest Na–Na distance is 2.93 Å, Na–Co 2.94 Å and Co–Co 3.78 Å.", "Formation energy: −1.374 eV per atom, from bcc Na (space group Im-3m), ferromagnetic hcp Co (space group P6_3/mmc) and O₂ molecules.", "Magnetism: antiferromagnetic, with no net moment. Spins are opposed in all of the Co–Co pairs at 3.78 Å and in all at 4.25 Å. The spins form alternating (010) layers, 1.3 to 1.6 Å apart. The moments within atomic spheres, whose radii are about 0.4 of each atom's shortest bond and so grow with it, are Co ±2.34, O1 ±0.27, O2 ±0.26, O3 ±0.27 μB.", "This is the lowest state found from ten collinear starts. On the structure relaxed from parallel spins, rougher runs with fewer k-points give the states these energies in meV per Co, by the share of Co–Co pairs that are opposed: this order (all at 3.78 Å, all at 4.25 Å and all at 5.41 Å), −9.8; all at 3.78 Å, none at 4.25 Å and none at 5.41 Å, −7.6; none at 3.78 Å, all at 4.25 Å and all at 5.41 Å, −5.6; all at 3.78 Å, none at 4.25 Å and all at 5.41 Å, −2.1; parallel, 0. With the full k-points, and relaxed only where that promised a gain, this state lies 9.8 meV per Co below parallel spins. Relaxing this order promised next to no gain, so its structure is the one to which the parallel start relaxed. The list leaves out further states, from −0.8 up.", "Band gap (vdW-DF3-opt2): none, or under 0.05 eV. Its Fermi level lies less than 0.1 eV above a gap of about 0.6 eV, with 2 electrons between them for every 30 atoms. The density of states at the Fermi level, averaged over about 0.1 eV, is 0.63 per eV per atom."]}, "run_times": {"this_calculation": ["The learned potential PET-OMat, first guess at the structure, which DFT may not use (30 atoms): 11 s on 4 vCPUs (AMD EPYC).", "VASP, vdW-DF3-opt2 single point, 13 runs: from 3.1 min (30 atoms, 15 k-points, spin-polarised, light settings) to 26 min (60 atoms, 30 k-points, spin-polarised, light settings) on 32 vCPUs, summing to 2.1 h.", "The learned potential PET-OMat, finite-difference Hessian to precondition DFT's relaxation (30 atoms): 9 s on 4 vCPUs (Intel Xeon).", "VASP, vdW-DF3-opt2 relaxation (30 atoms, 50 k-points, spin-polarised, 6 steps): 28 min on 32 vCPUs (Intel Xeon).", "VASP, vdW-DF3-opt2 single point with band energies (30 atoms, 120 k-points, bands at 88 k-points, spin-polarised): 22 min on 32 vCPUs (Intel Xeon).", "Together these used 95 vCPU-hours."]}}